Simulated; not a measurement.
{"formula": "Ba12Zn6Al", "space_group": "Im-3", "property": "relaxed structure and formation energy", "method": {"name": "r²SCAN", "program": "dft", "known_error": "On alloys and other crystals with few anions or none in our tests, it missed measured formation enthalpies by 0.05 eV per atom and volumes by 1.5% on average. Its competing phases and elements may have used any of our builds. Put on one zero, their energies agreed within 0.13 meV per atom in nine of ten, but about one magnetic run in fifty ended in another state."}, "notes": ["The hull is built from a list of measured and predicted phases of these elements, in the same method. Most of those were relaxed by a learned potential and then loosely by DFT, which in a few left the potential's cell as it was.", "The states at the Fermi level are averaged over about 0.1 eV.", "The formation energy is relative to bcc Ba, hcp Zn and fcc Al.", "Our list of phases has no other structure of this formula, so none was compared.", "r²SCAN can give a metal moments that are too large, or that the real one lacks, and can choose the wrong order."], "caution": "Some of these results are doubtful; see the notes after them.", "structure": {"cell": {"a": 11.725}, "sites": [["Ba", "24g", 0, 0.186, 0.2944], ["Zn", "12e", 0.1077, 0, 0.5], ["Al", "2a", 0, 0, 0]], "relaxed_in": "r²SCAN", "before_relaxation": {"source": "a guess, made by putting other elements into a known structure and scaling its cell", "space_group": "Im-3", "cell": {"a": 11.714}, "sites": [["Ba", "24g", 0, 0.1836, 0.2875], ["Zn", "12e", 0.1236, 0, 0.5], ["Al", "2a", 0, 0, 0]]}}, "values": {"formation_energy_eV_per_atom": -0.109, "energy_above_hull_meV_per_atom": 57, "cohesive_energy_eV_per_atom": 2.05, "band_gap_eV": 0.0, "states_at_fermi_level_per_eV_per_atom": 0.51, "unenhanced_sommerfeld_coefficient_mJ_per_K2_per_mol_of_atoms": 1.19, "density_g_per_cm3": 4.26, "volume_Å3_per_atom": 42.42, "magnetic_order": "ferromagnetic", "kind_of_order_is_decided_in_this_method": false, "net_moment_μB_per_formula_unit": 0.98, "dimensions_of_bonding": 3, "is_polar": false, "nearest_neighbours_Å": {"Zn–Zn": 2.53, "Ba–Zn": 3.41, "Ba–Al": 4.08}, "neighbours": {"Ba": "3 Zn (1 at 3.41 and 2 at 3.49 Å), 1 Al at 4.08 Å and 9 Ba (4 at 4.28, 1 at 4.36 and 4 at 4.41 Å) [1 more Zn at 4.28 Å]", "Zn": "1 Zn at 2.53 Å and 6 Ba (2 at 3.41 and 4 at 3.49 Å)", "Al": "12 Ba at 4.08 Å [icosahedron]"}, "lowest_mixture_of_other_formulas": [{"formula": "Ba2Zn", "space_group": "I4/mmm", "share_of_atoms": 0.853, "formation_energy_eV_per_atom": -0.149, "structure_is_from": "the Materials Project"}, {"formula": "Ba4Al5", "space_group": "P6_3/mmc", "share_of_atoms": 0.095, "formation_energy_eV_per_atom": -0.292, "structure_is_from": "the Materials Project"}, {"formula": "Ba2Zn3", "space_group": "Immm", "share_of_atoms": 0.053, "formation_energy_eV_per_atom": -0.215, "structure_is_from": "Alexandria"}], "energy_above_that_mixture_meV_per_atom": 57}, "notes_on_the_results": {"notes": ["DFT reaches this structure both by itself and after a learned potential has taken the relaxation's first steps. No distortion of lower symmetry was looked for, except any that an order of spins or orbitals brings, so the crystal may be unstable against one.", "The magnetic order is undecided, since the lowest states are too close to rank with confidence."]}, "run_times": {"relaxation_and_ground_state": ["The learned potential PET-MAD, first guess at the structure, which DFT may not use (19 atoms): 9 s on 4 vCPUs (Intel Xeon).", "r²SCAN single point, 4 runs (19 atoms): from 35 s (4×4×4 k-mesh, light settings) to 2.3 min (3×3×3 k-mesh, spin-polarised) on 4 vCPUs (Intel Xeon), summing to 5.0 min.", "r²SCAN single point, 15 runs (spin-polarised, light settings): from 10 s to 89 s (both of those: 19 atoms, 4×4×4 k-mesh) on 16 vCPUs, summing to 11 min.", "r²SCAN relaxation, 13 runs (19 atoms): from 8 s (3×3×3 k-mesh, 4 steps) to 1.7 min (4×4×4 k-mesh, spin-polarised, 5 steps) on 16 vCPUs, summing to 8.9 min.", "r²SCAN single point with band energies, 2 runs (19 atoms, 5×5×5 k-mesh, bands at 23 k-points, spin-polarised): 56 s to 2.6 min each on 16 vCPUs (Intel Xeon).", "Together these used 6.6 vCPU-hours."]}}